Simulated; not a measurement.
{"formula": "YPt2In", "space_group": "P6_3/mmc", "property": "surface energy and work function", "of": {"face": "(1 0 -1 0)", "termination": "half a plane of In, with YPt2 at 1.31 Å beneath it as cut"}, "method": {"name": "r²SCAN on a slab", "program": "dft", "known_error": "In our r²SCAN tests, work functions were 0.2 eV too low on average and up to 0.7 (37 faces of 16 crystals), and five elements' mean surface energies within 21% of measurement; compounds' are untested."}, "notes": ["The surface stress is rough: in our test on one face of a metal, it went from 0.8 to 1.9 N/m with the mesh and the thickness.", "The cut leaves half of one plane on each side, and a face that ends in a whole plane can have very different values.", "The cut breaks 14.6 Pt–In (2.75 Å), 14.6 Y–In (3.46 Å), 9.8 Y–Pt (2.99 Å) and 4.9 Pt–Pt (3.10 Å) bonds per nm², for the two new faces together.", "The slab is bare and stoichiometric. A learned potential (PET-OMat) chose its cut and starting positions, from which r²SCAN relaxed it. A reconstruction may have been missed, and no other thickness was tried.", "The values leave out spin–orbit coupling."], "values": {"surface_energy_J_per_m2": 1.38, "work_function_eV": 3.95, "tensile_surface_stress_averaged_over_directions_N_per_m": 1.6, "outer_atoms_move_out_from_slab_middle_A": {"In": 0.0}}, "structure": {"cell": {"a": 4.548, "c": 9.015}, "sites": [["Y", "2c", "1/3", "2/3", 0.25], ["Pt", "4f", "1/3", "2/3", 0.591], ["In", "2a", 0, 0, 0]], "relaxed_in": "r²SCAN", "starting_structure": "a calculated one from the Materials Project", "slab": {"atoms": 48, "thickness_A": 11.8, "surface_cell": {"a": 9.01, "b": 9.1, "gamma": 90.0}}}, "ground_state": {"method": "r²SCAN", "program": "dft", "energy_above_hull_meV_per_atom": 0, "magnetic_order": "none"}, "notes_on_the_results": {"notes": ["Another cut of this face gives 1.38 J/m², as the mean of its two sides."]}, "run_times": {"this_property": ["The learned potential PET-OMat, first guess at the structure, which DFT may not use (8 atoms): 9 s on 4 vCPUs (AMD EPYC).", "The learned potential PET-OMat, screening and relaxations of candidate slabs, 3 runs (at most 112 atoms): from 29 s (1 face) to 3.5 min (13 faces) on 16 vCPUs (AMD EPYC), summing to 5.0 min.", "r²SCAN relaxation in a fixed cell, 6 runs (cell with vacuum): from 19 s (16 atoms, 64 k-points, 5 steps) to 1.8 min (32 atoms, 32 k-points, 5 steps) on 16 vCPUs (AMD EPYC), summing to 6.2 min.", "r²SCAN single point, 8 runs: from 19 s (16 atoms, 144 k-points, cell with vacuum) to 1.7 min (48 atoms, 36 k-points, cell with vacuum) on 16 vCPUs (AMD EPYC), summing to 7.1 min.", "r²SCAN single point, 3 runs (8 atoms): from 20 s (1,152 k-points) to 89 s (1,320 k-points) on 4 vCPUs (AMD EPYC), summing to 2.7 min.", "Together these used 5.1 vCPU-hours.", "These runs were for 6 cuts of its faces together."]}}